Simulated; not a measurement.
{"formula": "Na2BO2(OH)", "space_group": "Pnma", "property": "dielectric response", "method": {"name": "r²SCAN perturbation theory, at 0 K", "program": "dft"}, "notes": ["Any group that turns in the real crystal, and would add to the static permittivity, is held here in one orientation.", "The indices and the reflectance, at normal incidence, hold well below the gap and above the vibrations, and the polarisability is by Clausius and Mossotti's relation. A single permittivity is a mean over directions, and the single index and the reflectance follow from the mean electronic permittivity. The principal indices are listed lowest first, and the birefringence is their spread.", "Tensors have x along a and y in the plane of a and b, and a Born tensor is that of the atom at its site's listed position, with a row for each direction of the field. An element's sites are numbered in the structure's order.", "The listed frequencies are harmonic, at Γ and transverse, with each degenerate set given once. Stability away from Γ wasn't calculated.", "The remaining notes are on the crystal's structure and ground state.", "The gap in r²SCAN is typically 20 to 30% too narrow, by our tests."], "caution": "Some of these results are doubtful; see the notes after them.", "structure": {"cell": {"a": 8.583, "b": 3.459, "c": 9.826}, "sites": [["Na", "4c", 0.0704, 0.25, 0.1038], ["Na", "4c", 0.1732, 0.25, 0.4457], ["H", "4c", 0.4018, 0.25, 0.7713], ["B", "4c", 0.1366, 0.25, 0.7403], ["O", "4c", 0.1286, 0.25, 0.8782], ["O", "4c", 0.2698, 0.25, 0.6664], ["O", "4c", 0.4943, 0.25, 0.8373]], "relaxed_in": "r²SCAN", "starting_structure": "a measured one from the Crystallography Open Database"}, "values": {"static_permittivity": 6.24, "electronic_permittivity": 2.3, "ionic_permittivity": 3.93, "refractive_index": 1.52, "principal_refractive_indices": [1.454, 1.527, 1.568], "birefringence": 0.114, "reflectance_below_the_gap": 0.042, "electronic_polarisability_Å3_per_formula_unit": 5.27, "static_permittivity_tensor": [[7.77, 0, 0], [0, 5.65, 0], [0, 0, 5.29]], "electronic_permittivity_tensor": [[2.46, 0, 0], [0, 2.11, 0], [0, 0, 2.33]], "born_charges_e": [{"site": "Na1", "mean": 1.03, "tensor": [[0.99, 0, -0.02], [0, 1.05, 0], [-0.01, 0, 1.05]]}, {"site": "Na2", "mean": 1.08, "tensor": [[1.03, 0, -0.01], [0, 1.04, 0], [-0.02, 0, 1.17]]}, {"site": "H", "mean": 0.73, "tensor": [[1.37, 0, 0.82], [0, 0.25, 0], [0.46, 0, 0.56]]}, {"site": "B", "mean": 1.79, "tensor": [[2.68, 0, -0.12], [0, 0.54, 0], [-0.13, 0, 2.17]]}, {"site": "O1", "mean": -1.51, "tensor": [[-1.36, 0, 0.07], [0, -1.09, 0], [0.08, 0, -2.09]]}, {"site": "O2", "mean": -1.62, "tensor": [[-2.34, 0, 0.09], [0, -0.99, 0], [0.26, 0, -1.54]]}, {"site": "O3", "mean": -1.49, "tensor": [[-2.37, 0, -0.03], [0, -0.8, 0], [0.1, 0, -1.31]]}], "infrared_active_frequencies_cm-1": [84, 112, 122, 151, 164, 178, 183, 191, 221, 233, 252, 259, 264, 278, 288, 385, 557, 557, 590, 611, 717, 879, 892, 1154, 1212, 1232, 1329, 1387, 1463, 1533, 2536, 2662], "permittivity_that_each_adds": [0.11, 0.1, 0.74, 0.17, 0.53, 0.11, 0.0, 0.0, 0.09, 0.4, 0.63, 0.05, 0.31, 0.02, 0.01, 0.02, 0.0, 0.04, 0.0, 0.12, 0.04, 0.0, 0.01, 0.17, 0.01, 0.05, 0.01, 0.04, 0.01, 0.03, 0.08, 0.02], "other_optical_frequencies_cm-1": [19, 72, 81, 87, 92, 105, 111, 135, 136, 137, 153, 156, 162, 165, 165, 167, 181, 202, 210, 219, 227, 238, 256, 259, 269, 274, 277, 283, 379, 554, 558, 593, 601, 717, 719, 719, 882, 890, 1173, 1199, 1199, 1212, 1248, 1344, 1364, 1461, 1587, 2542, 2691], "highest_polar_longitudinal_frequency_cm-1": 2696}, "ground_state": {"method": "r²SCAN", "program": "dft", "energy_above_hull_meV_per_atom": 0, "magnetic_order": "none"}, "notes_on_the_results": {"notes": ["Of the 3.93 that the ions add to the mean permittivity, 0.74 comes from the vibration at 122 cm⁻¹ (kinetic energy 74% Na and 24% O), 0.63 from that at 252 cm⁻¹ (65% Na and 29% O) and 0.53 from that at 164 cm⁻¹ (75% O and 23% Na). The lowest vibration that adds 0.1 or more is at 84 cm⁻¹ (70% O and 30% Na), and adds 0.11. The polar vibrations' mean frequency, weighted by what each adds and taken over inverse squares, is 174 cm⁻¹.", "The lowest optical vibration's kinetic energy is 62% O and 37% Na, and the highest one's 92% H.", "The lowest frequency is too near zero to tell whether the crystal would distort, since for such a vibration a real one under 20 cm⁻¹ can't be told from an imaginary one.", "A proton lies in a short hydrogen bond, which harmonic vibrations describe poorly.", "The structure's symmetry forbids piezoelectricity."], "on_the_method": {"known_error": "In our tests against measurements, in r²SCAN, electronic permittivities of main-group and closed-shell compounds were typically 4% too high (65 crystals), and static ones under 20 were 4% off (85, mostly measured at room temperature), but no tested crystal was molecular or hydrogen-bonded."}}, "run_times": {"this_property": ["r²SCAN DFPT Γ-point phonons, permittivity and Born charges with their ground state (28 atoms, 32 k-points, further k-points of its own for the field's response): 50 s on 16 vCPUs (AMD EPYC)."]}}